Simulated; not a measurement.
{"formula": "Zn2ScAsO6", "space_group": "C2/c", "property": "infrared spectrum", "method": {"name": "r²SCAN, from the harmonic vibrations at Γ and the Born charges", "program": "dft", "known_error": "In our tests of r²SCAN on 200 measured infrared and Raman lines of 41 crystals, half of the frequencies were within 1.6% and nine in ten within 7%, soft ones worst, but no intensity was compared with a measurement."}, "notes": ["By symmetry, the optical modes are 14Ag + 16Bg, seen in Raman spectra alone; and 13Au + 14Bu, seen in infrared spectra alone.", "Only a few kinds of bond are examined in naming a mode's motion, so it may also stretch others.", "The lines are at their harmonic, transverse frequencies. Stability away from Γ wasn't calculated. Intensities are areas, averaged over directions and for a mole of the formula as it's written. A relative one has the largest as 100, and is null where symmetry forbids the line. Brackets give the direction of the field that is absorbed. Only the main shares of the kinetic energy are given.", "The remaining notes are on the crystal's structure and ground state.", "The gap in r²SCAN is typically 20 to 30% too narrow, by our tests."], "caution": "Some of these results are doubtful; see the notes after them.", "values": {"infrared_active_lines": 27, "strongest_line_cm-1": 520, "its_intensity_km_per_mol": 1400, "total_intensity_km_per_mol": 7511, "highest_polar_longitudinal_frequency_cm-1": 754, "lines": [{"frequency_cm-1": 85, "symmetry": "Bu (⊥ b)", "relative_intensity": 10, "raman_active": false, "kinetic_energy": "O 33%, Zn 27%, Sc 25%"}, {"frequency_cm-1": 87, "symmetry": "Bg", "relative_intensity": null, "raman_active": true, "kinetic_energy": "Zn 41%, Sc 37%"}, {"frequency_cm-1": 118, "symmetry": "Bg", "relative_intensity": null, "raman_active": true, "kinetic_energy": "Zn 57%, Sc 24%"}, {"frequency_cm-1": 125, "symmetry": "Ag", "relative_intensity": null, "raman_active": true, "kinetic_energy": "Zn 87%"}, {"frequency_cm-1": 139, "symmetry": "Bu (⊥ b)", "relative_intensity": 4, "raman_active": false, "kinetic_energy": "Zn 56%, O 30%"}, {"frequency_cm-1": 147, "symmetry": "Bg", "relative_intensity": null, "raman_active": true, "kinetic_energy": "Zn 40%, As 32%, O 24%"}, {"frequency_cm-1": 147, "symmetry": "Ag", "relative_intensity": null, "raman_active": true, "kinetic_energy": "Zn 71%, As 23%"}, {"frequency_cm-1": 152, "symmetry": "Au (∥ b)", "relative_intensity": 0, "raman_active": false, "kinetic_energy": "Zn 85%"}, {"frequency_cm-1": 165, "symmetry": "Bg", "relative_intensity": null, "raman_active": true, "kinetic_energy": "O 41%, Zn 31%, As 19%"}, {"frequency_cm-1": 165, "symmetry": "Ag", "relative_intensity": null, "raman_active": true, "kinetic_energy": "Zn 76%"}, {"frequency_cm-1": 170, "symmetry": "Bu (⊥ b)", "relative_intensity": 13, "raman_active": false, "kinetic_energy": "Zn 49%, O 26%, Sc 25%"}, {"frequency_cm-1": 175, "symmetry": "Bg", "relative_intensity": null, "raman_active": true, "kinetic_energy": "Zn 42%, As 24%, Sc 21%"}, {"frequency_cm-1": 189, "symmetry": "Au (∥ b)", "relative_intensity": 0, "raman_active": false, "kinetic_energy": "Zn 77%, O 18%"}, {"frequency_cm-1": 222, "symmetry": "Bu (⊥ b)", "relative_intensity": 7, "raman_active": false, "kinetic_energy": "Sc 44%, Zn 33%"}, {"frequency_cm-1": 237, "symmetry": "Au (∥ b)", "relative_intensity": 11, "raman_active": false, "kinetic_energy": "Zn 59%, O 27%"}, {"frequency_cm-1": 256, "symmetry": "Bg", "relative_intensity": null, "raman_active": true, "kinetic_energy": "Zn 52%, Sc 20%, As 18%"}, {"frequency_cm-1": 258, "symmetry": "Ag", "relative_intensity": null, "raman_active": true, "kinetic_energy": "As 39%, O 24%, Zn 22%"}, {"frequency_cm-1": 266, "symmetry": "Au (∥ b)", "relative_intensity": 0, "raman_active": false, "kinetic_energy": "O 60%, As 20%, Zn 19%"}, {"frequency_cm-1": 269, "symmetry": "Ag", "relative_intensity": null, "raman_active": true, "kinetic_energy": "O 78%"}, {"frequency_cm-1": 275, "symmetry": "Bu (⊥ b)", "relative_intensity": 0, "raman_active": false, "kinetic_energy": "O 66%, As 21%"}, {"frequency_cm-1": 306, "symmetry": "Bg", "relative_intensity": null, "raman_active": true, "kinetic_energy": "O 88%"}, {"frequency_cm-1": 309, "symmetry": "Au (∥ b)", "relative_intensity": 16, "raman_active": false, "kinetic_energy": "O 64%, Sc 29%"}, {"frequency_cm-1": 319, "symmetry": "Bu (⊥ b)", "relative_intensity": 0, "raman_active": false, "kinetic_energy": "As 38%, O 29%, Sc 19%"}, {"frequency_cm-1": 323, "symmetry": "Ag", "relative_intensity": null, "raman_active": true, "kinetic_energy": "Sc 59%, Zn 19%, O 17%"}, {"frequency_cm-1": 327, "symmetry": "Bg", "relative_intensity": null, "raman_active": true, "kinetic_energy": "O 71%"}, {"frequency_cm-1": 338, "symmetry": "Bu (⊥ b)", "relative_intensity": 76, "raman_active": false, "kinetic_energy": "O 60%, Sc 28%"}, {"frequency_cm-1": 347, "symmetry": "Au (∥ b)", "relative_intensity": 36, "raman_active": false, "kinetic_energy": "O 48%, As 37%", "motion": "stretches As–O"}, {"frequency_cm-1": 368, "symmetry": "Bg", "relative_intensity": null, "raman_active": true, "kinetic_energy": "O 60%, Sc 27%"}, {"frequency_cm-1": 389, "symmetry": "Bu (⊥ b)", "relative_intensity": 5, "raman_active": false, "kinetic_energy": "O 63%, As 25%"}, {"frequency_cm-1": 389, "symmetry": "Ag", "relative_intensity": null, "raman_active": true, "kinetic_energy": "O 95%"}, {"frequency_cm-1": 407, "symmetry": "Bu (⊥ b)", "relative_intensity": 30, "raman_active": false, "kinetic_energy": "O 91%"}, {"frequency_cm-1": 412, "symmetry": "Ag", "relative_intensity": null, "raman_active": true, "kinetic_energy": "O 96%", "motion": "stretches As–O"}, {"frequency_cm-1": 420, "symmetry": "Bg", "relative_intensity": null, "raman_active": true, "kinetic_energy": "O 82%"}, {"frequency_cm-1": 428, "symmetry": "Au (∥ b)", "relative_intensity": 96, "raman_active": false, "kinetic_energy": "O 67%, Sc 32%"}, {"frequency_cm-1": 437, "symmetry": "Bg", "relative_intensity": null, "raman_active": true, "kinetic_energy": "O 45%, Sc 38%"}, {"frequency_cm-1": 463, "symmetry": "Au (∥ b)", "relative_intensity": 15, "raman_active": false, "kinetic_energy": "O 93%"}, {"frequency_cm-1": 463, "symmetry": "Ag", "relative_intensity": null, "raman_active": true, "kinetic_energy": "O 92%"}, {"frequency_cm-1": 496, "symmetry": "Bu (⊥ b)", "relative_intensity": 61, "raman_active": false, "kinetic_energy": "O 76%, As 16%"}, {"frequency_cm-1": 507, "symmetry": "Bg", "relative_intensity": null, "raman_active": true, "kinetic_energy": "O 80%, As 18%"}, {"frequency_cm-1": 509, "symmetry": "Ag", "relative_intensity": null, "raman_active": true, "kinetic_energy": "O 88%"}, {"frequency_cm-1": 520, "symmetry": "Bu (⊥ b)", "relative_intensity": 100, "raman_active": false, "kinetic_energy": "O 74%, As 17%"}, {"frequency_cm-1": 553, "symmetry": "Au (∥ b)", "relative_intensity": 3, "raman_active": false, "kinetic_energy": "O 96%"}, {"frequency_cm-1": 562, "symmetry": "Au (∥ b)", "relative_intensity": 2, "raman_active": false, "kinetic_energy": "O 99%"}, {"frequency_cm-1": 563, "symmetry": "Bg", "relative_intensity": null, "raman_active": true, "kinetic_energy": "O 83%"}, {"frequency_cm-1": 570, "symmetry": "Ag", "relative_intensity": null, "raman_active": true, "kinetic_energy": "O 94%"}, {"frequency_cm-1": 583, "symmetry": "Bu (⊥ b)", "relative_intensity": 3, "raman_active": false, "kinetic_energy": "O 94%"}, {"frequency_cm-1": 598, "symmetry": "Bg", "relative_intensity": null, "raman_active": true, "kinetic_energy": "O 92%"}, {"frequency_cm-1": 604, "symmetry": "Ag", "relative_intensity": null, "raman_active": true, "kinetic_energy": "O 93%", "motion": "stretches As–O"}, {"frequency_cm-1": 614, "symmetry": "Au (∥ b)", "relative_intensity": 13, "raman_active": false, "kinetic_energy": "O 97%"}, {"frequency_cm-1": 648, "symmetry": "Bg", "relative_intensity": null, "raman_active": true, "kinetic_energy": "O 92%", "motion": "stretches As–O"}, {"frequency_cm-1": 656, "symmetry": "Au (∥ b)", "relative_intensity": 0, "raman_active": false, "kinetic_energy": "O 98%", "motion": "stretches As–O"}, {"frequency_cm-1": 664, "symmetry": "Bu (⊥ b)", "relative_intensity": 19, "raman_active": false, "kinetic_energy": "O 94%", "motion": "stretches As–O"}, {"frequency_cm-1": 675, "symmetry": "Bg", "relative_intensity": null, "raman_active": true, "kinetic_energy": "O 93%", "motion": "stretches As–O"}, {"frequency_cm-1": 678, "symmetry": "Ag", "relative_intensity": null, "raman_active": true, "kinetic_energy": "O 94%"}, {"frequency_cm-1": 705, "symmetry": "Bu (⊥ b)", "relative_intensity": 10, "raman_active": false, "kinetic_energy": "O 95%", "motion": "stretches As–O"}, {"frequency_cm-1": 723, "symmetry": "Ag", "relative_intensity": null, "raman_active": true, "kinetic_energy": "O 98%", "motion": "stretches As–O"}, {"frequency_cm-1": 729, "symmetry": "Au (∥ b)", "relative_intensity": 5, "raman_active": false, "kinetic_energy": "O 95%", "motion": "stretches As–O"}]}, "structure": {"cell": {"a": 9.405, "b": 8.926, "c": 5.298, "beta": 97.2}, "sites": [["Zn", "8f", 0.1794, 0.0943, 0.295], ["Sc", "4e", 0, 0.4072, 0.25], ["As", "4e", 0, 0.7702, 0.25], ["O", "8f", 0.1019, 0.2495, 0.0615], ["O", "8f", 0.1092, 0.3991, 0.6298], ["O", "8f", 0.1235, 0.0995, 0.6406]], "relaxed_in": "r²SCAN", "starting_structure": "a calculated one from the Alexandria database"}, "ground_state": {"method": "r²SCAN", "program": "dft", "energy_above_hull_meV_per_atom": 70, "magnetic_order": "none"}, "notes_on_the_results": {"notes": ["The second strongest line, at 428 cm⁻¹, is 96% as strong as the strongest, so a small error could make them change places.", "The Born charges, as means over directions and each element's atoms, are 2.24 for Zn, 3.73 for Sc, 4.59 for As and −2.13 for O. A line's dipole needn't follow from the mean Born charges, since their principal values run from 2.62 to 4.35 for Sc and from −2.74 to −1.26 for O."]}, "run_times": {"this_property": ["r²SCAN DFPT Γ-point phonons, permittivity and Born charges with their ground state (20 atoms, 75 k-points, further k-points of its own for the field's response): 32 s on 16 vCPUs (AMD EPYC)."]}}